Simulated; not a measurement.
{"material": "K(110) on RuB₂(210) (ruthenium diboride structure)", "family": "metal films on borides", "design": {"metal": "K(110)", "substrate": "RuB2(210)"}, "interface": "K(110) on RuB₂(210) (ruthenium diboride structure)", "metal_structure": "bcc", "model": "A clean film on a clean face, at 0 K. It is strained to a common cell with at least six of its atoms to a layer, and never to a smaller one or a multiple of that, even where the two lattices match, so it usually meets the face at many different sites. The work of adhesion is the work to part them, or twice the metal's surface energy if that is less. The contact angle follows from it by the Young–Dupré equation.", "method": "r²SCAN+rVV10 with PAW at 450 eV, in the DFT code. The learned potential PET-MAD searched for the face's reconstruction and the film's placing, and DFT relaxed the lowest that it found, with the ceramic's lower half held and the film's outer layers rigid. There is no dipole correction. Each material's crystal and surface energy, and an insulator's band edges, were calculated once beforehand, and aren't among this design's timed runs.", "check_against_measurements": {"summary": "The work of adhesion was compared with published wetting, mostly read at second hand (Samsonov 1973, Passerone 2006 and 2007, and others). Nearly all is of liquid drops, whose works were divided by 0.78, the median ratio of the liquids' measured tensions to the calculated surface energies. On 18 pairs, changes were 1.21 J/m² off, against 1.36 for predicting none. All 18 were calculated to wet fully, though 13 were measured at over 90°, perhaps on oxidised faces. Each value is then twice the metal's surface energy, whatever the substrate. With one disputed pair, Cu on TiB₂, the method is no better than predicting no change. The height is unchecked. Those pairs are all on TiB₂, ZrB₂ and HfB₂, so the other borides are unchecked, as are films of Sb, Bi and compounds.", "properties": {"work of adhesion": {"bar": "missed, with an error in a change of 1.21 J/m² where at most 0.45 was allowed, and 55% of signs right where 80% were needed", "least_change_taken_as_resolved": "1.3 J/m²"}}}, "caution": "Some of these results are doubtful; see the notes after them.", "work_of_adhesion_J_per_m2": 0.26, "work_to_part_J_per_m2": 1.46, "work_to_part_before_sides_relax_J_per_m2": 1.57, "work_to_part_by_PET_MAD_J_per_m2": 1.17, "given_back_as_sides_relax_J_per_m2": {"film": 0.09, "ceramic": 0.02}, "contact_angle_degrees": 0, "metal_surface_energy_J_per_m2": 0.13, "ceramic_surface_energy_mean_of_both_faces_J_per_m2": 2.87, "first_layer_above_highest_ceramic_atom_angstrom": 1.62, "first_layer_to_nearest_ceramic_atom": {"K–B": {"least_angstrom": 3.04, "mean_angstrom": 3.18, "film_atoms": 6, "film_atoms_near_the_least": 6, "near_means_within_angstrom": 0.35}, "K–Ru": {"least_angstrom": 3.26, "mean_angstrom": 3.32, "film_atoms": 6, "film_atoms_near_the_least": 6, "near_means_within_angstrom": 0.35}}, "in_the_top_angstrom_of_a_cell_of_the_bare_face": "4 B and 2 Ru", "area_angstrom2": 117.4, "film_principal_strains": [0.0564, -0.0679], "angle_as_laid_between_film_shortest_in_plane_bond_and_face_shortest_repeat_degrees": 21.8, "k_mesh": [3, 2, 1], "crystals": ["RuB₂ is indexed in Pmmn, with a = 2.862 Å, b = 4.634 Å, c = 4.035 Å, as DFT relaxed it. It started from the Crystallography Open Database's entry 1510818, which PET-MAD relaxed first."], "structure_relaxed_by_PET_MAD": {"cell_angstrom": [[-9.7, 0.0, 0.0], [0.0, -12.104, 0.0], [0.0, 0.0, 32.27]], "elements": ["B", "B", "B", "Ru", "Ru", "Ru", "B", "B", "B", "B", "B", "B", "Ru", "Ru", "Ru", "B", "B", "B", "B", "B", "B", "Ru", "Ru", "Ru", "B", "B", "B", "B", "B", "B", "Ru", "Ru", "Ru", "B", "B", "B", "B", "B", "B", "Ru", "Ru", "Ru", "B", "B", "B", "B", "B", "B", "Ru", "Ru", "Ru", "B", "B", "B", "B", "B", "B", "Ru", "Ru", "Ru", "B", "B", "B", "B", "B", "B", "Ru", "Ru", "Ru", "B", "B", "B", "B", "B", "B", "Ru", "Ru", "Ru", "B", "B", "B", "B", "B", "B", "Ru", "Ru", "Ru", "B", "B", "B", "B", "B", "B", "Ru", "Ru", "Ru", "B", "B", "B", "B", "B", "B", "Ru", "Ru", "Ru", "B", "B", "B", "K", "K", "K", "K", "K", "K", "K", "K", "K", "K", "K", "K", "K", "K", "K", "K", "K", "K", "K", "K", "K", "K", "K", "K"], "positions_angstrom": [[-7.988, -6.57, 5.5], [-7.988, -2.535, 5.5], [-7.988, -10.605, 5.5], [-8.776, -4.585, 5.869], [-8.776, -0.55, 5.869], [-8.776, -8.62, 5.869], [-9.63, -6.558, 5.984], [-9.63, -2.523, 5.984], [-9.63, -10.592, 5.984], [-5.334, -5.461, 6.213], [-5.334, -1.426, 6.213], [-5.334, -9.496, 6.213], [-6.236, -7.429, 6.396], [-6.236, -3.394, 6.396], [-6.236, -11.463, 6.396], [-7.038, -5.455, 6.495], [-7.038, -1.42, 6.495], [-7.038, -9.49, 6.495], [-2.745, -6.593, 6.889], [-2.745, -2.558, 6.889], [-2.745, -10.628, 6.889], [-3.625, -4.629, 7.104], [-3.625, -0.594, 7.104], [-3.625, -8.664, 7.104], [-4.446, -6.606, 7.191], [-4.446, -2.571, 7.191], [-4.446, -10.64, 7.191], [-0.1, -5.469, 7.428], [-0.1, -1.434, 7.428], [-0.1, -9.504, 7.428], [-1.004, -7.451, 7.597], [-1.004, -3.416, 7.597], [-1.004, -11.486, 7.597], [-1.827, -5.467, 7.948], [-1.827, -1.432, 7.948], [-1.827, -9.502, 7.948], [-7.137, -6.598, 8.132], [-7.137, -2.563, 8.132], [-7.137, -10.633, 8.132], [-7.993, -4.637, 8.489], [-7.993, -0.603, 8.489], [-7.993, -8.672, 8.489], [-8.879, -6.591, 8.654], [-8.879, -2.556, 8.654], [-8.879, -10.626, 8.654], [-4.507, -5.498, 8.816], [-4.507, -1.463, 8.816], [-4.507, -9.532, 8.816], [-5.375, -7.454, 9.084], [-5.375, -3.419, 9.084], [-5.375, -11.488, 9.084], [-6.242, -5.498, 9.351], [-6.242, -1.463, 9.351], [-6.242, -9.532, 9.351], [-1.871, -6.607, 9.499], [-1.871, -2.572, 9.499], [-1.871, -10.642, 9.499], [-2.716, -4.654, 9.787], [-2.717, -0.62, 9.786], [-2.716, -8.688, 9.785], [-3.603, -6.611, 10.028], [-3.604, -2.577, 10.027], [-3.603, -10.646, 10.026], [-8.938, -5.512, 10.201], [-8.937, -1.478, 10.202], [-8.937, -9.548, 10.202], [-0.123, -7.468, 10.373], [-0.123, -3.434, 10.374], [-0.123, -11.504, 10.373], [-0.979, -5.512, 10.735], [-0.979, -1.478, 10.734], [-0.978, -9.546, 10.732], [-6.295, -6.653, 10.913], [-6.295, -2.618, 10.914], [-6.295, -10.689, 10.916], [-7.119, -4.683, 11.24], [-7.121, -0.649, 11.239], [-7.12, -8.719, 11.241], [-8.023, -6.649, 11.436], [-8.024, -2.614, 11.439], [-8.025, -10.684, 11.44], [-3.65, -5.516, 11.632], [-3.652, -1.482, 11.631], [-3.651, -9.548, 11.626], [-4.503, -7.488, 11.755], [-4.504, -3.454, 11.756], [-4.5, -11.523, 11.757], [-5.354, -5.513, 11.931], [-5.357, -1.48, 11.935], [-5.354, -9.547, 11.93], [-1.07, -6.668, 12.348], [-1.068, -2.633, 12.347], [-1.071, -10.701, 12.344], [-1.909, -4.71, 12.524], [-1.909, -0.676, 12.519], [-1.909, -8.743, 12.521], [-2.799, -6.684, 12.659], [-2.799, -2.649, 12.654], [-2.797, -10.718, 12.638], [-8.228, -5.519, 12.858], [-8.227, -1.484, 12.862], [-8.233, -9.55, 12.858], [-9.03, -7.497, 13.038], [-9.031, -3.462, 13.043], [-9.038, -11.532, 13.041], [-0.154, -5.51, 13.392], [-0.154, -1.478, 13.397], [-0.158, -9.551, 13.402], [-6.123, -7.19, 14.627], [-11.329, -7.107, 15.524], [-6.146, -11.249, 14.589], [-6.122, -15.305, 14.649], [-1.834, -11.145, 15.478], [-11.394, -15.174, 15.53], [-3.951, -5.197, 19.01], [-8.459, -5.15, 18.833], [-6.693, -9.197, 19.138], [-4.759, -13.106, 18.922], [-11.589, -9.081, 19.558], [-9.606, -13.099, 19.348], [-4.949, -7.228, 23.021], [-9.799, -7.228, 23.021], [-8.182, -11.262, 23.021], [-6.566, -15.297, 23.021], [-3.332, -11.262, 23.021], [-11.416, -15.297, 23.021], [-3.332, -5.21, 26.77], [-8.182, -5.21, 26.77], [-6.566, -9.245, 26.77], [-4.949, -13.28, 26.77], [-11.416, -9.245, 26.77], [-9.799, -13.28, 26.77]]}, "structure_relaxed_by_DFT": {"cell_angstrom": [[-9.7, 0.0, 0.0], [0.0, -12.104, 0.0], [0.0, 0.0, 32.27]], "elements": ["B", "B", "B", "Ru", "Ru", "Ru", "B", "B", "B", "B", "B", "B", "Ru", "Ru", "Ru", "B", "B", "B", "B", "B", "B", "Ru", "Ru", "Ru", "B", "B", "B", "B", "B", "B", "Ru", "Ru", "Ru", "B", "B", "B", "B", "B", "B", "Ru", "Ru", "Ru", "B", "B", "B", "B", "B", "B", "Ru", "Ru", "Ru", "B", "B", "B", "B", "B", "B", "Ru", "Ru", "Ru", "B", "B", "B", "B", "B", "B", "Ru", "Ru", "Ru", "B", "B", "B", "B", "B", "B", "Ru", "Ru", "Ru", "B", "B", "B", "B", "B", "B", "Ru", "Ru", "Ru", "B", "B", "B", "B", "B", "B", "Ru", "Ru", "Ru", "B", "B", "B", "B", "B", "B", "Ru", "Ru", "Ru", "B", "B", "B", "K", "K", "K", "K", "K", "K", "K", "K", "K", "K", "K", "K", "K", "K", "K", "K", "K", "K", "K", "K", "K", "K", "K", "K"], "positions_angstrom": [[-7.988, -6.57, 5.5], [-7.988, -2.535, 5.5], [-7.988, -10.605, 5.5], [-8.776, -4.585, 5.869], [-8.776, -0.55, 5.869], [-8.776, -8.62, 5.869], [-9.63, -6.558, 5.984], [-9.63, -2.523, 5.984], [-9.63, -10.592, 5.984], [-5.334, -5.461, 6.213], [-5.334, -1.426, 6.213], [-5.334, -9.496, 6.213], [-6.236, -7.429, 6.396], [-6.236, -3.394, 6.396], [-6.236, -11.463, 6.396], [-7.038, -5.455, 6.495], [-7.038, -1.42, 6.495], [-7.038, -9.49, 6.495], [-2.745, -6.593, 6.889], [-2.745, -2.558, 6.889], [-2.745, -10.628, 6.889], [-3.625, -4.629, 7.104], [-3.625, -0.594, 7.104], [-3.625, -8.664, 7.104], [-4.446, -6.606, 7.191], [-4.446, -2.571, 7.191], [-4.446, -10.64, 7.191], [-0.1, -5.469, 7.428], [-0.1, -1.434, 7.428], [-0.1, -9.504, 7.428], [-1.004, -7.451, 7.597], [-1.004, -3.416, 7.597], [-1.004, -11.486, 7.597], [-1.827, -5.467, 7.948], [-1.827, -1.432, 7.948], [-1.827, -9.502, 7.948], [-7.137, -6.598, 8.132], [-7.137, -2.563, 8.132], [-7.137, -10.633, 8.132], [-7.993, -4.637, 8.489], [-7.993, -0.603, 8.489], [-7.993, -8.672, 8.489], [-8.879, -6.591, 8.654], [-8.879, -2.556, 8.654], [-8.879, -10.626, 8.654], [-4.507, -5.498, 8.816], [-4.507, -1.463, 8.816], [-4.507, -9.532, 8.816], [-5.375, -7.454, 9.084], [-5.375, -3.419, 9.084], [-5.375, -11.488, 9.084], [-6.242, -5.498, 9.351], [-6.242, -1.463, 9.351], [-6.242, -9.532, 9.351], [-1.871, -6.607, 9.499], [-1.871, -2.572, 9.499], [-1.871, -10.642, 9.499], [-2.718, -4.634, 9.759], [-2.718, -0.599, 9.76], [-2.718, -8.668, 9.76], [-3.6, -6.595, 10.012], [-3.601, -2.561, 10.014], [-3.6, -10.63, 10.012], [-8.924, -5.511, 10.205], [-8.924, -1.476, 10.205], [-8.924, -9.546, 10.204], [-0.12, -7.467, 10.367], [-0.12, -3.432, 10.368], [-0.12, -11.502, 10.367], [-0.97, -5.504, 10.726], [-0.97, -1.469, 10.726], [-0.97, -9.538, 10.726], [-6.281, -6.64, 10.909], [-6.28, -2.605, 10.91], [-6.281, -10.675, 10.909], [-7.102, -4.659, 11.244], [-7.103, -0.624, 11.243], [-7.102, -8.694, 11.243], [-8.013, -6.63, 11.433], [-8.013, -2.596, 11.434], [-8.013, -10.665, 11.432], [-3.65, -5.499, 11.612], [-3.651, -1.463, 11.612], [-3.651, -9.533, 11.613], [-4.469, -7.477, 11.734], [-4.469, -3.441, 11.743], [-4.47, -11.511, 11.736], [-5.352, -5.518, 11.968], [-5.353, -1.484, 11.97], [-5.353, -9.554, 11.969], [-1.086, -6.628, 12.34], [-1.086, -2.592, 12.339], [-1.087, -10.663, 12.339], [-1.901, -4.674, 12.469], [-1.902, -0.639, 12.469], [-1.901, -8.709, 12.47], [-2.802, -6.625, 12.686], [-2.802, -2.59, 12.681], [-2.803, -10.66, 12.684], [-8.212, -5.541, 12.889], [-8.214, -1.505, 12.887], [-8.212, -9.576, 12.888], [-9.042, -7.506, 12.992], [-9.044, -3.472, 12.994], [-9.044, -11.542, 12.99], [-0.131, -5.531, 13.403], [-0.132, -1.496, 13.404], [-0.131, -9.567, 13.4], [-6.095, -7.436, 14.559], [-11.333, -7.209, 15.486], [-6.127, -11.494, 14.564], [-6.126, -15.509, 14.58], [-1.676, -11.235, 15.482], [-11.433, -15.28, 15.462], [-3.745, -5.164, 19.266], [-8.501, -5.189, 18.899], [-6.729, -9.184, 19.085], [-4.733, -13.133, 19.118], [-11.62, -9.156, 19.535], [-9.544, -13.15, 19.272], [-4.951, -7.228, 22.989], [-9.801, -7.228, 22.989], [-8.184, -11.263, 22.989], [-6.567, -15.298, 22.989], [-3.334, -11.263, 22.989], [-11.418, -15.298, 22.989], [-3.334, -5.211, 26.738], [-8.184, -5.211, 26.738], [-6.567, -9.246, 26.738], [-4.951, -13.28, 26.738], [-11.418, -9.246, 26.738], [-9.801, -13.28, 26.738]]}, "work_of_adhesion_is_capped": "The calculated work to part is larger than the metal's own work of cohesion, so the work of adhesion is the latter. The work to part is the interface's, and a margin of under about 0.1 J/m² doesn't settle which would break first.", "notes_on_the_results": {"warnings": ["The first layer's atoms have moved sideways against one another by 1.3 Å in rms, so that layer has turned or rearranged under the rest of the film, and the results are for that structure. In PET-MAD this placing takes 1.17 J/m² to part, against a median of 1.10 for all 16."]}, "run_times": ["search of a film's placings with PET-MAD (132 atoms): 101 s on 16 vCPUs (AMD EPYC).", "r²SCAN+rVV10 relaxation of a slab, 5 runs (24 to 132 atoms): 44 to 647 s each on 16 vCPUs (Intel Xeon)."]}